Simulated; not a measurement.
{"formula": "SrMoO3", "space_group": "Ibam", "property": "a calculation that gave no result", "of": {"calculation": "the spins' linear response", "settings": {"transition": "Néel", "functional": "r2SCAN"}}, "method": {"name": "the spins' linear response, for the crystal as relaxed in r²SCAN+U (U = 2.7 eV on Mo)", "program": "dft"}, "notes": ["The remaining notes are on the crystal's structure and ground state.", "The gap in r²SCAN+U may be too narrow, but a U on Mo or W can also open a gap in a crystal that is really a metal.", "r²SCAN+U can choose the wrong magnetic order, or give one to a crystal that really has none.", "With a U, an order of the d orbitals can distort a crystal far more than it really does."], "structure": {"cell": {"a": 5.675, "b": 5.718, "c": 7.932}, "sites": [["Sr", "4a", 0, 0, 0.25], ["Mo", "4d", 0.5, 0, 0], ["O", "4b", 0.5, 0, 0.25], ["O", "8j", 0.2133, 0.2048, 0]], "relaxed_in": "r²SCAN+U (U = 2.7 eV on Mo)", "starting_structure": "a calculated one from the Materials Project"}, "ground_state": {"method": "r²SCAN+U", "program": "dft", "energy_above_hull_meV_per_atom": 0, "magnetic_order": "antiferromagnetic"}, "notes_on_the_results": {"notes": ["The calculation in r²SCAN gave no ordering temperature. The response leaves out the U with which the crystal was relaxed. In this calculation its electrons settled in a metallic state, which is probably not their lowest, so there are no values.", "The remaining notes are on the crystal's structure and ground state.", "The crystal's structure is within 0.1 Å of space group I4/mcm.", "The crystal's relaxation began in space group I4/mcm with 10 atoms in the primitive cell, and didn't keep that symmetry."]}, "run_times": {"this_calculation": ["r²SCAN single point (20 atoms, 72 k-points, spin-polarised, light settings): 36 s on 4 vCPUs (AMD EPYC)."]}}